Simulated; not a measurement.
{"formula": "V4OF11", "space_group": "P1", "property": "surface energy and band edges", "of": {"face": "(0 0 1)", "terminations": ["F, with 2 F at 1.49 Å beneath it as cut", "F, with 2 F at 1.43 Å beneath it as cut"]}, "method": {"name": "r²SCAN+U (U = 1 eV on V) on a slab, with HSE06 for the band edges that are marked so", "program": "dft"}, "notes": ["The cut isn't flat, but goes round some atoms.", "The cut breaks 7.3 V–F (1.90 to 1.99 Å) bonds per nm², for the two new faces together.", "The slab's two sides differ, so its energy and stress are their means, and any pair of numbers is in the order of the terminations.", "The slab is bare and stoichiometric. A learned potential (PET-OMat) chose its cut and starting positions, from which r²SCAN+U relaxed it, with its middle held.", "The remaining notes are on the crystal's structure and ground state.", "In our tests on five chlorides and bromides, the gap in r²SCAN with a U was up to 1.5 eV too narrow. We have tested no fluoride, whose gap may be several eV too narrow.", "r²SCAN+U can choose the wrong magnetic order, or give one to a crystal that really has none."], "caution": "Some of these results are doubtful; see the notes after them.", "values": {"mean_surface_energy_J_per_m2": null, "ionisation_energy_eV": null, "electron_affinity_eV": null}, "structure": {"cell": {"a": 5.106, "b": 5.336, "c": 7.325, "alpha": 85.84, "beta": 89.45, "gamma": 89.97}, "sites": [["V", "1a", 0, 0, 0], ["V", "1a", 0.0016, 0.0005, 0.502], ["V", "1a", 0.5019, 0.5004, -0.0003], ["V", "1a", 0.5124, 0.5006, 0.4781], ["O", "1a", 0.589, 0.5004, 0.259], ["F", "1a", 0.1208, 0.0021, 0.7541], ["F", "1a", 0.19, 0.3098, 0.4484], ["F", "1a", 0.1886, 0.6907, 0.0507], ["F", "1a", 0.307, 0.8102, 0.4453], ["F", "1a", 0.3135, 0.195, 0.0575], ["F", "1a", 0.3997, 0.4986, 0.7393], ["F", "1a", 0.6859, 0.8058, 0.9397], ["F", "1a", 0.6967, 0.1936, 0.5599], ["F", "1a", 0.8086, 0.6924, 0.5577], ["F", "1a", 0.8103, 0.3082, 0.9456], ["F", "1a", 0.8816, 0.9976, 0.2482]], "relaxed_in": "r²SCAN+U (U = 1 eV on V)", "starting_structure": "a calculated one from the Materials Project", "slab": {"atoms": 48, "thickness_A": 21.9, "surface_cell": {"a": 5.11, "b": 5.34, "gamma": 90.0}}}, "ground_state": {"method": "r²SCAN+U", "program": "dft", "energy_above_hull_meV_per_atom": 2, "magnetic_order": "ferromagnetic"}, "notes_on_the_results": {"notes": ["The slab, or the cell that it's set against, may not have kept the crystal's state of spins and orbitals, since the slab has under a quarter of that cell's gap. So its figures are unreliable, and none is given as a value.", "In the slab's middle, the orbitals that have a U started from the crystal's own filling. Near its faces they went on from a thinner slab's, which had started from that too. The free atoms were slightly shaken. Some or all of the outer V ions ended in another filling than the crystal's. The outer ions' other fillings weren't searched, and one may lie lower."], "on_the_method": {"known_error": "None applies, since it gives no value."}}, "run_times": {"this_property": ["The learned potential PET-OMat, first guess at the structure, which DFT may not use (16 atoms): 16 s on 4 vCPUs (AMD EPYC).", "The learned potential PET-OMat, screening and relaxations of candidate slabs, 3 runs (at most 96 atoms): from 2.0 min (1 face) to 12 min (13 faces) on 16 vCPUs (AMD EPYC), summing to 17 min.", "r²SCAN+U single point, 25 runs (spin-polarised): from 16 s (16 atoms, 4×4×4 k-mesh) to 47 min (48 atoms, 121 k-points, cell with vacuum) on 16 vCPUs, summing to 2.2 h.", "r²SCAN+U relaxation in a fixed cell, 12 runs (spin-polarised): from 35 s (16 atoms, 168 k-points, 6 steps) to 11 min (48 atoms, 20 k-points, cell with vacuum, 8 steps) on 16 vCPUs, summing to 34 min.", "r²SCAN+U single point with band energies, 3 runs (48 atoms, spin-polarised, cell with vacuum): from 84 s to 2.5 min (both of those: 24 k-points, bands at 29 k-points) on 16 vCPUs, summing to 6.0 min.", "r²SCAN+U single point with band energies (16 atoms, 32 k-points, bands at 1 k-point, spin-polarised): 43 s on 4 vCPUs (Intel Xeon).", "HSE06 single point with band energies (16 atoms, 32 k-points, bands at 1 k-point, spin-polarised): 85 s on 16 vCPUs (AMD EPYC).", "HSE06 single point, 3 runs (32 atoms, 12 k-points, spin-polarised, cell with vacuum): 63 to 78 min each on 16 vCPUs (Intel Xeon), summing to 3.5 h.", "Together these used 106 vCPU-hours.", "These runs were for 5 cuts of its faces together."]}}